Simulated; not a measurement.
{"formula": "Cs2SnI3Cl", "space_group": "Immm", "property": "spin–orbit splittings at the band edges", "method": {"name": "r²SCAN with spin–orbit coupling", "program": "dft", "known_error": "In our tests on 11 semiconductors with no atom heavier than tellurium, r²SCAN's split-off energies were typically 5% under the measured ones (in Carrier and Wei, arXiv:cond-mat/0403409), while its gaps are usually too narrow, and its spin splittings have had only one test against measurement (Sakano et al., arXiv:1205.3005)."}, "notes": ["The bands, and so the gap, were made self-consistent with spin–orbit coupling, with no atom moved.", "The crystal has an inversion, which with time reversal keeps every level twofold, so no band's spins are split.", "Coordinates of k are in the reciprocal axes of the conventional cell.", "The remaining notes are on the crystal's structure and ground state.", "With spin–orbit coupling a gap in r²SCAN+rVV10 is usually too narrow, so it needn't be nearer the real one than the gap without."], "caution": "The crystal's structure or ground state is in some doubt; see the notes after the results.", "values": {"r²SCAN_gap_without_the_coupling_eV": 1.09, "r²SCAN_gap_with_the_coupling_eV": 0.98, "valence_top_at": "zone-boundary point k = (0.5, 0.5, 0)", "conduction_bottom_at": "zone-boundary point k = (0.5, 0.5, 0)", "valence_spin_splitting_meV": 0, "valence_spin_splitting_coefficient_α_eV_Å": 0, "conduction_spin_splitting_meV": 0, "conduction_spin_splitting_coefficient_α_eV_Å": 0}, "structure": {"cell": {"a": 5.522, "b": 6.098, "c": 19.31}, "sites": [["Cs", "4i", 0, 0, 0.3608], ["Sn", "2a", 0, 0, 0], ["I", "2d", 0.5, 0, 0.5], ["I", "4i", 0, 0, 0.1645], ["Cl", "2b", 0, 0.5, 0.5]], "relaxed_in": "r²SCAN+rVV10", "starting_structure": "a calculated one from the Alexandria database"}, "ground_state": {"method": "r²SCAN+rVV10", "program": "dft", "energy_above_hull_meV_per_atom": 31, "magnetic_order": "none"}, "notes_on_the_results": {"notes": ["Without the coupling, neither edge is a threefold level that lies clear of the other bands, so no split-off energy is given.", "The remaining notes are on the crystal's structure and ground state.", "At its size, the gap in r²SCAN+rVV10 is typically 20 to 40% too narrow, by our tests, and can be under half the real one."]}, "run_times": {"this_property": ["r²SCAN single point, 2 runs (7 atoms): 7 s (32 k-points) and 21 s (144 k-points) on 4 vCPUs (Intel Xeon).", "r²SCAN single point with band energies, 2 runs (7 atoms, 32 k-points): 20 s (bands at 15 k-points) and 25 s (bands at 61 k-points) on 4 vCPUs (Intel Xeon).", "r²SCAN+SOC single point with band energies (7 atoms, 32 k-points, with a search for the band edges over many further k-points): 19 s on 16 vCPUs (Intel Xeon).", "Together these used 9.9 vCPU-minutes."]}}